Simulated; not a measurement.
{"formula": "K2NaLuF6", "space_group": "Fm-3m", "property": "orbital make-up of the electronic states", "method": {"name": "r²SCAN, with Löwdin's projections of the states", "program": "our DFT code", "known_error": "In our tests on 61 crystals, our DFT code and VASP agreed within 0.05 eV on a centre and 1 point on a share nine times in ten, but another choice of orbitals often changes a share by 10 to 60% of itself, and typically moves a centre by 0.1 eV, or by 0.3 for an early metal's d and 0.7 for a metal's p."}, "notes": ["Our DFT code projects the states on free atoms' orbitals, made orthogonal by Löwdin's method, and our own script averages over energy, so counts and shares are approximate.", "A shell's centre is the mean energy of the middle 80% of its filled states, over all its element's atoms, and its marks are the means around their 10% and 90% points. Its count includes its share of the bonds, so a formally empty shell has one too.", "What a shell has below the lowest energy that is counted, as in the 2s bands of N, O and F, is left out, so its count can be short.", "Energies are from the valence-band top, and states are counted down to −12 eV, or −17 for K 3p. A shell may have gaps between its marks, so its centre is a mean and needn't be a level. Weight in a distant band can pull a mark far out, and the centre too.", "The shares of the highest filled and the lowest empty state are means over any states that are degenerate with them. Those within 0.3 eV can differ, since a flatter band nearby can outweigh that state.", "The d shell of Lu is wide enough to take in part of the neighbours' states, so its weight in the filled states can be too high.", "r²SCAN puts Lu's filled 4f levels too high, so their centre is too shallow, and their share of the highest filled states can be too high.", "These states are calculated without spin–orbit coupling, which would split Lu 4f.", "The remaining notes are on the crystal's structure and ground state.", "r²SCAN puts Lu's filled 4f levels above fluorine's 2p band, so a fluoride's gap can be too narrow in r²SCAN. In our tests two Lu fluorides' gaps lay 1.2 to 1.3 eV under those with Y in place of Lu, against 0.2 to 0.3 in HSE06.", "The gap of a halide in r²SCAN is typically 25 to 35% too narrow, by our tests."], "caution": "Some of these results are doubtful; see the notes after them.", "values": {"filled_shells": {"K 3p": {"electrons_per_atom": 6.0, "centre_eV": -11.12, "lower_mark_eV": -11.2, "upper_mark_eV": -11.1}, "Lu 5d": {"electrons_per_atom": 1.1, "centre_eV": -2.68, "lower_mark_eV": -3.5, "upper_mark_eV": -2.3}, "Lu 4f": {"electrons_per_atom": 14.0, "centre_eV": -0.26, "lower_mark_eV": -1.2, "upper_mark_eV": 0.0}, "F 2p": {"electrons_per_atom": 5.7, "centre_eV": -2.11, "lower_mark_eV": -2.9, "upper_mark_eV": -1.3}}, "shares_within_0.3_eV_of_the_valence_band_top_percent": {"Lu 4f": 86, "F 2p": 13}, "shares_within_0.3_eV_of_the_conduction_band_bottom_percent": {"F 2p": 1, "the rest": 99}, "shares_of_the_highest_filled_state_percent": {"Lu 4f": 78, "F 2p": 21}, "shares_of_the_lowest_empty_state_percent": {"the rest": 100}}, "structure": {"cell": {"a": 8.648}, "sites": [["K", "8c", 0.25, 0.25, 0.25], ["Na", "4a", 0, 0, 0], ["Lu", "4b", 0.5, 0.5, 0.5], ["F", "24e", 0.2557, 0, 0]], "relaxed_in": "r²SCAN", "starting_structure": "a calculated one from the Open Quantum Materials Database"}, "ground_state": {"method": "r²SCAN", "program": "our DFT code", "energy_above_hull_meV_per_atom": 30, "magnetic_order": "none"}, "notes_on_the_results": {"notes": ["The highest energy at which K 3p holds most of the states is −11.06 eV, and the next band begins 7.60 eV above that.", "The rest of the states lies in shells that aren't named, such as most elements' outer s, or in no orbital, as between the atoms. At the conduction-band bottom it is so large that the named shells are a poor description. Most metals' empty p shells aren't projected on, so their neighbours' counts and shares take in part of that weight.", "The remaining notes are on the crystal's structure and ground state.", "Another structure of this formula, one built by analogy with a form of K₂NaInF₆, in space group P2_1/c, lies 18 meV per atom below the crystal."]}, "run_times": {"this_property": ["Our DFT code, r²SCAN single point with density of states (10 atoms, 5×5×5 k-mesh, 11×11×11 k-mesh for the density of states): 11 s on 16 vCPUs (Intel Xeon)."]}}